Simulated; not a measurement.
{"formula": "K3NaHg2F9", "space_group": "P-3m1", "property": "plasma frequency and Fermi velocity", "method": {"name": "r²SCAN", "program": "The DFT code and BoltzTraP2 26.3.1", "known_error": "In our tests on 28 metals, its plasma frequencies missed the measured ones by 13% in the median and were mostly too high, most of all in the magnets Fe and FeSn, at 1.7 and 2.6 times the measured."}, "notes": ["BoltzTraP2 interpolated the bands from 231 irreducible k-points. The sums over the Fermi surface are at 300 K, without spin–orbit coupling. The plasma frequency is Drude's, unscreened. All electrons are taken to have one mean free path λ, which isn't calculated. Correlations that make electrons heavier are left out.", "These are the figures of the magnetic order that is given, and can change much with that order.", "The remaining notes are on the crystal's structure and ground state.", "Without a U, r²SCAN can turn an insulating oxide or halide with moments into a metal.", "r²SCAN can give a metal moments that are too large, or that the real one lacks, and can choose the wrong order."], "caution": "The crystal's structure or ground state is in some doubt; see the notes after the results.", "structure": {"cell": {"a": 6.181, "c": 7.667}, "sites": [["K", "1a", 0, 0, 0], ["K", "2d", "1/3", "2/3", 0.3637], ["Na", "1b", 0, 0, 0.5], ["Hg", "2d", "1/3", "2/3", 0.8274], ["F", "3e", 0.5, 0, 0], ["F", "6i", 0.1661, 0.8339, 0.6669]], "relaxed_in": "r²SCAN", "starting_structure": "a calculated one from the Alexandria database"}, "values": {"plasma_frequency_eV": 0.74, "rms_fermi_velocity_1e5_m_per_s": 1.57, "resistivity_times_mean_free_path_1e-16_ohm_m2": 149, "lowest_plasma_frequency_eV": 0.45, "highest_plasma_frequency_eV": 0.85, "resistivity_times_mean_free_path_along_best_axis_1e-16_ohm_m2": 118, "resistivity_times_mean_free_path_along_worst_axis_1e-16_ohm_m2": 316, "spin_polarisation_of_current_percent": -100}, "ground_state": {"method": "r²SCAN", "program": "dft", "energy_above_hull_meV_per_atom": 28, "magnetic_order": "ferromagnetic", "kind_of_order_is_decided_in_this_method": false}, "notes_on_the_results": {"notes": ["The plasma frequency is 0.85 eV in the ab plane and 0.45 along c, with a root mean square of 0.74.", "The resistivity times λ is 118 × 10⁻¹⁶ Ω m² in the ab plane and 316 along c, with a harmonic mean of 149.", "The mean plasma frequency is 0.00 eV for the majority spin and 0.74 eV for the minority spin, which add in squares. In these sums the two spins have 0.00 and 0.14 states per eV and atom. With one relaxation time, the current's spin polarisation is 100%, in favour of the minority spin.", "The remaining notes are on the crystal's structure and ground state.", "The magnetic order is undecided, since the lowest states are too close to rank with confidence.", "The Hg ions lie on a symmetry axis and, by a rough count from the net moment, may have their d level partly filled, and no run started from a Jahn–Teller distortion that alternates from ion to ion. So r²SCAN could have missed a gap that needs such a distortion, or an order of the orbitals or charges.", "The ground state's Fermi level lies about 0.2 eV below a gap of about 2.6 eV, with 1 hole between them for every 15 atoms."]}, "run_times": {"this_property": ["r²SCAN single point with band energies, 5 runs (15 atoms, 486 k-points, spin-polarised): from 32 s (bands at 38 k-points) to 68 s (bands at 320 k-points) on 16 vCPUs (Intel Xeon), summing to 3.7 min.", "BoltzTraP2, band interpolation and Boltzmann transport, 3 runs (15 atoms, 4 bands): from 2 s (38 irreducible k-points) to 3 s (231 irreducible k-points) on 4 vCPUs (AMD EPYC), summing to 8 s.", "Together these used 60 vCPU-minutes."]}}